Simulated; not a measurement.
{"formula": "BaZnOS", "space_group": "Cmcm", "property": "the gap and the moments in a hybrid functional", "method": {"name": "a hybrid functional, starting from the crystal as relaxed in r²SCAN", "program": "dft", "settings": {"hybrid": "PBE0"}, "run_in": "PBE0", "as_run": ["The DFT code calculated the crystal as relaxed in r²SCAN, with no atom moved, in PBE0, which has 25% exact exchange at every range, with the rest of exchange and correlation from PBE."], "in_general": "Bands and any moments are made self-consistent in the hybrid from the ground state's magnetic order, with atoms held and without spin–orbit coupling. The less a crystal screens, the more exact exchange it needs. In our tests against 125 nonmagnetic solids' measured gaps, HSE06 was mostly nearer where PBE0 gave under 5 eV, which averaged 0.5 too wide. PBE0 was nearer above. Beyond 6.5 eV both fell short. The DFT code gives the levels and the moments, and our own scripts find the band edges among them."}, "notes": ["The DFT code calculated the crystal as relaxed in r²SCAN, with no atom moved, in PBE0, which has 25% exact exchange at every range, with the rest of exchange and correlation from PBE."], "values": {"band_gap_by_PBE0_in_eV": 4.12}, "structure": {"cell": {"a": 3.954, "b": 12.904, "c": 6.124}, "sites": [["Ba", "4c", 0, 0.3926, 0.25], ["Zn", "4c", 0, 0.0971, 0.25], ["O", "4a", 0, 0, 0], ["S", "4c", 0, 0.6918, 0.25]], "relaxed_in": "r²SCAN", "starting_structure": "a measured one from the Crystallography Open Database"}, "notes_on_the_results": {"notes": ["Band gap (PBE0): 4.12 eV, indirect, from Γ to the zone-boundary point k = (0, 1, 0). The least direct gap is 4.39 eV, at Γ. r²SCAN's own gap is 2.69 eV, and its least direct gap is 2.97 eV. Here k is in the reciprocal axes of the conventional cell."]}, "run_times": {"this_calculation": ["PBE0 single point (8 atoms, 72 k-points): 10 s on 16 vCPUs (AMD EPYC)."]}}